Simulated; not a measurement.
{"series": "X• + HF → X–F + H (X is the site's own atom), at the dangling bond that H127 leaves in a stack of SiO₂ on Si(110), and in stacks of the same bonding, by the channel's share of Ge", "what_changes": "the channel's share of Ge", "about": "These values are gathered from the members' own records, and the series may have further members that aren't given here. A pair of members is compared in the methods that have both. The methods disagree on it if two put it in opposite orders, each by more than any stated margin, and it's otherwise too close to tell if one is within that margin. Signs are counted likewise. A percentage is null where the mean size is within the margin. Agreement between methods doesn't show that they're right.", "quantities": [{"quantity": "the barrier from the start, in eV", "methods_and_checks": ["Plane-wave PAW DFT, with waves that fade out about a cutoff of 510 eV and end at 561, the one k-point (¼, ¼, ¼) and 0.01 eV of Gaussian smearing. A learned potential proposed each route, and r²SCAN and HSE06 each relaxed its ends and its elastic band, unless a member's note says otherwise. The other hybrids are single points on HSE06's path, and the other functionals on r²SCAN's. Each member has its own lowest route, so the partner atoms can differ, as well as what the series changes. A route has a start and an end. Each is this route's own local minimum, with the reactants or the products side by side, and their lowest form can lie well under it. A site alone was relaxed once from the clean stack's structure, with no search for lower forms. Against 10 measured activation energies of H₂'s reaction with dangling bonds and of the H's loss, with zero-point terms, HSE06 was 0.35 eV off on average (16% of their size). That missed our marks, but beat predicting no change between like cases. The others' mean misses were: HISS 0.36 eV (17%), r²SCAN 0.39 eV (18%). At the Si and Ge of a channel, its barriers counted from H₂ in the gas were on average 0.33 eV too low (21%), and its energies to free an H atom 0.48 eV too high (18%). Some of the measured barriers count from H₂ dissolved in the oxide, which could move that first error by 0.1 eV (6%) either way. Those are all in Si, SiGe, SiC or SiO₂, and no other material's, passivant's or step's energy was checked."], "members": [{"member": "0%: a dangling bond on Si, backed by three O, with Si", "note": "In HSE06 and r²SCAN the H that is given off ends bonded to O164, and not as a free atom. In HSE06 and r²SCAN an atom over 5 Å away moves by over 0.4 Å between the ends, so the energies may include a change in the stack itself. In r²SCAN another route's start, with the reactants placed otherwise, lies 0.16 eV under this one's, so the barrier from there is that much higher.", "HSE06": 0.37, "HISS": 0.54, "LC-ωPBE": 0.64, "r²SCAN": 0.26, "r²SCAN+rVV10": 0.25, "RPBE": 0.07}, {"member": "25%: a dangling bond on Si, backed by three O, with Si₀.₇₅Ge₀.₂₅", "HSE06": 0.8, "HISS": 0.88, "LC-ωPBE": 0.78, "r²SCAN": 0.72, "r²SCAN+rVV10": 0.73, "RPBE": 0.68}], "agreement": {"margin": 0.05, "all methods": {"on_each_member's_sign": {"agree": 2, "disagree": 0}, "on_each_pair's_order": {"agree": 1, "disagree": 0}}, "HISS against HSE06": {"on_each_member's_sign": {"agree": 2, "disagree": 0}, "on_each_pair's_order": {"agree": 1, "disagree": 0}, "mean_difference": 0.125, "mean_absolute_difference_as_percent_of_the_mean_size": 21.4, "mean_absolute_difference_in_changes_between_members_as_percent_of_their_mean_size": 20.9}, "LC-ωPBE against HSE06": {"on_each_member's_sign": {"agree": 2, "disagree": 0}, "on_each_pair's_order": {"agree": 1, "disagree": 0}, "mean_difference": 0.125, "mean_absolute_difference_as_percent_of_the_mean_size": 24.8, "mean_absolute_difference_in_changes_between_members_as_percent_of_their_mean_size": 67.4}, "r²SCAN against HSE06": {"on_each_member's_sign": {"agree": 2, "disagree": 0}, "on_each_pair's_order": {"agree": 1, "disagree": 0}, "mean_difference": -0.095, "mean_absolute_difference_as_percent_of_the_mean_size": 16.2, "mean_absolute_difference_in_changes_between_members_as_percent_of_their_mean_size": 7.0}, "r²SCAN+rVV10 against HSE06": {"on_each_member's_sign": {"agree": 2, "disagree": 0}, "on_each_pair's_order": {"agree": 1, "disagree": 0}, "mean_difference": -0.095, "mean_absolute_difference_as_percent_of_the_mean_size": 16.2, "mean_absolute_difference_in_changes_between_members_as_percent_of_their_mean_size": 11.6}, "RPBE against HSE06": {"on_each_member's_sign": {"agree": 2, "disagree": 0}, "on_each_pair's_order": {"agree": 1, "disagree": 0}, "mean_difference": -0.21, "mean_absolute_difference_as_percent_of_the_mean_size": 35.9, "mean_absolute_difference_in_changes_between_members_as_percent_of_their_mean_size": 41.9}}}, {"quantity": "the top's height over the separated reactants, with the site neutral, any molecule in the gas and any carrier at the band edge of the material that each member names, in eV", "methods_and_checks": ["Plane-wave PAW DFT, with waves that fade out about a cutoff of 510 eV and end at 561, the one k-point (¼, ¼, ¼) and 0.01 eV of Gaussian smearing. A learned potential proposed each route, and r²SCAN and HSE06 each relaxed its ends and its elastic band, unless a member's note says otherwise. The other hybrids are single points on HSE06's path, and the other functionals on r²SCAN's. Each member has its own lowest route, so the partner atoms can differ, as well as what the series changes. A route has a start and an end. Each is this route's own local minimum, with the reactants or the products side by side, and their lowest form can lie well under it. A site alone was relaxed once from the clean stack's structure, with no search for lower forms. Against 10 measured activation energies of H₂'s reaction with dangling bonds and of the H's loss, with zero-point terms, HSE06 was 0.35 eV off on average (16% of their size). That missed our marks, but beat predicting no change between like cases. The others' mean misses were: HISS 0.36 eV (17%), r²SCAN 0.39 eV (18%). At the Si and Ge of a channel, its barriers counted from H₂ in the gas were on average 0.33 eV too low (21%), and its energies to free an H atom 0.48 eV too high (18%). Some of the measured barriers count from H₂ dissolved in the oxide, which could move that first error by 0.1 eV (6%) either way. Those are all in Si, SiGe, SiC or SiO₂, and no other material's, passivant's or step's energy was checked."], "members": [{"member": "0%: a dangling bond on Si, backed by three O, with Si", "note": "In HSE06 and r²SCAN the H that is given off ends bonded to O164, and not as a free atom. In HSE06 and r²SCAN an atom over 5 Å away moves by over 0.4 Å between the ends, so the energies may include a change in the stack itself. In r²SCAN another route's start, with the reactants placed otherwise, lies 0.16 eV under this one's, so the barrier from there is that much higher.", "HSE06": 0.6, "HISS": 0.76, "LC-ωPBE": 0.9, "r²SCAN": 0.32, "r²SCAN+rVV10": 0.16, "RPBE": 0.64}, {"member": "25%: a dangling bond on Si, backed by three O, with Si₀.₇₅Ge₀.₂₅", "HSE06": 0.88, "HISS": 0.92, "LC-ωPBE": 0.87, "r²SCAN": 0.62, "r²SCAN+rVV10": 0.47, "RPBE": 1.11}], "agreement": {"margin": 0.05, "all methods": {"on_each_member's_sign": {"agree": 2, "disagree": 0}, "on_each_pair's_order": {"agree": 0, "disagree": 0, "too_close_to_tell": 1}}, "HISS against HSE06": {"on_each_member's_sign": {"agree": 2, "disagree": 0}, "on_each_pair's_order": {"agree": 1, "disagree": 0}, "mean_difference": 0.1, "mean_absolute_difference_as_percent_of_the_mean_size": 13.5, "mean_absolute_difference_in_changes_between_members_as_percent_of_their_mean_size": 42.9}, "LC-ωPBE against HSE06": {"on_each_member's_sign": {"agree": 2, "disagree": 0}, "on_each_pair's_order": {"agree": 0, "disagree": 0, "too_close_to_tell": 1}, "mean_difference": 0.145, "mean_absolute_difference_as_percent_of_the_mean_size": 20.9, "mean_absolute_difference_in_changes_between_members_as_percent_of_their_mean_size": 110.7}, "r²SCAN against HSE06": {"on_each_member's_sign": {"agree": 2, "disagree": 0}, "on_each_pair's_order": {"agree": 1, "disagree": 0}, "mean_difference": -0.27, "mean_absolute_difference_as_percent_of_the_mean_size": 36.5, "mean_absolute_difference_in_changes_between_members_as_percent_of_their_mean_size": 7.1}, "r²SCAN+rVV10 against HSE06": {"on_each_member's_sign": {"agree": 2, "disagree": 0}, "on_each_pair's_order": {"agree": 1, "disagree": 0}, "mean_difference": -0.425, "mean_absolute_difference_as_percent_of_the_mean_size": 57.4, "mean_absolute_difference_in_changes_between_members_as_percent_of_their_mean_size": 10.7}, "RPBE against HSE06": {"on_each_member's_sign": {"agree": 2, "disagree": 0}, "on_each_pair's_order": {"agree": 1, "disagree": 0}, "mean_difference": 0.135, "mean_absolute_difference_as_percent_of_the_mean_size": 18.2, "mean_absolute_difference_in_changes_between_members_as_percent_of_their_mean_size": 67.9}}}, {"quantity": "the reaction energy between the separated reactants and products, in eV", "methods_and_checks": ["Plane-wave PAW DFT, with waves that fade out about a cutoff of 510 eV and end at 561, the one k-point (¼, ¼, ¼) and 0.01 eV of Gaussian smearing. A learned potential proposed each route, and r²SCAN and HSE06 each relaxed its ends and its elastic band, unless a member's note says otherwise. The other hybrids are single points on HSE06's path, and the other functionals on r²SCAN's. Each member has its own lowest route, so the partner atoms can differ, as well as what the series changes. A route has a start and an end. Each is this route's own local minimum, with the reactants or the products side by side, and their lowest form can lie well under it. A site alone was relaxed once from the clean stack's structure, with no search for lower forms. Against 10 measured activation energies of H₂'s reaction with dangling bonds and of the H's loss, with zero-point terms, HSE06 was 0.35 eV off on average (16% of their size). That missed our marks, but beat predicting no change between like cases. The others' mean misses were: HISS 0.36 eV (17%), r²SCAN 0.39 eV (18%). At the Si and Ge of a channel, its barriers counted from H₂ in the gas were on average 0.33 eV too low (21%), and its energies to free an H atom 0.48 eV too high (18%). Some of the measured barriers count from H₂ dissolved in the oxide, which could move that first error by 0.1 eV (6%) either way. Those are all in Si, SiGe, SiC or SiO₂, and no other material's, passivant's or step's energy was checked."], "members": [{"member": "0%: a dangling bond on Si, backed by three O, with Si", "note": "In HSE06 and r²SCAN the H that is given off ends bonded to O164, and not as a free atom. In HSE06 and r²SCAN an atom over 5 Å away moves by over 0.4 Å between the ends, so the energies may include a change in the stack itself. In r²SCAN another route's start, with the reactants placed otherwise, lies 0.16 eV under this one's, so the barrier from there is that much higher.", "HSE06": -0.96, "HISS": -1.12, "LC-ωPBE": -1.04, "r²SCAN": -1.03, "r²SCAN+rVV10": -1.1, "RPBE": -0.58}, {"member": "25%: a dangling bond on Si, backed by three O, with Si₀.₇₅Ge₀.₂₅", "HSE06": -0.96, "HISS": -1.12, "LC-ωPBE": -1.04, "r²SCAN": -1.03, "r²SCAN+rVV10": -1.1, "RPBE": -0.58}], "agreement": {"margin": 0.05, "all methods": {"on_each_member's_sign": {"agree": 2, "disagree": 0}, "on_each_pair's_order": {"agree": 0, "disagree": 0, "too_close_to_tell": 1}}, "HISS against HSE06": {"on_each_member's_sign": {"agree": 2, "disagree": 0}, "on_each_pair's_order": {"agree": 0, "disagree": 0, "too_close_to_tell": 1}, "mean_difference": -0.16, "mean_absolute_difference_as_percent_of_the_mean_size": 16.7, "mean_absolute_difference_in_changes_between_members_as_percent_of_their_mean_size": null}, "LC-ωPBE against HSE06": {"on_each_member's_sign": {"agree": 2, "disagree": 0}, "on_each_pair's_order": {"agree": 0, "disagree": 0, "too_close_to_tell": 1}, "mean_difference": -0.08, "mean_absolute_difference_as_percent_of_the_mean_size": 8.3, "mean_absolute_difference_in_changes_between_members_as_percent_of_their_mean_size": null}, "r²SCAN against HSE06": {"on_each_member's_sign": {"agree": 2, "disagree": 0}, "on_each_pair's_order": {"agree": 0, "disagree": 0, "too_close_to_tell": 1}, "mean_difference": -0.07, "mean_absolute_difference_as_percent_of_the_mean_size": 7.3, "mean_absolute_difference_in_changes_between_members_as_percent_of_their_mean_size": null}, "r²SCAN+rVV10 against HSE06": {"on_each_member's_sign": {"agree": 2, "disagree": 0}, "on_each_pair's_order": {"agree": 0, "disagree": 0, "too_close_to_tell": 1}, "mean_difference": -0.14, "mean_absolute_difference_as_percent_of_the_mean_size": 14.6, "mean_absolute_difference_in_changes_between_members_as_percent_of_their_mean_size": null}, "RPBE against HSE06": {"on_each_member's_sign": {"agree": 2, "disagree": 0}, "on_each_pair's_order": {"agree": 0, "disagree": 0, "too_close_to_tell": 1}, "mean_difference": 0.38, "mean_absolute_difference_as_percent_of_the_mean_size": 39.6, "mean_absolute_difference_in_changes_between_members_as_percent_of_their_mean_size": null}}}]}